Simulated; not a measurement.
{"formula": "Ca2FeAl2Si3O12(OH)", "space_group": "P2_1/m", "property": "magnetic ground state among collinear orders", "method": {"name": "r²SCAN+U (U = 2.5 eV on Fe)", "program": "dft", "known_error": "On oxides and halides with a U in our tests, it told rightly whether a magnet has a net moment or is an antiferromagnet in 158 of 184, missed measured ordered moments by 0.3 μB on average, and gave an order to 10 of 11 that really have none. Its competing phases and elements may have used one too. Put on one zero, their energies agreed within 0.13 meV per atom in nine of ten, but about one magnetic run in fifty ended in another state."}, "notes": ["The moments are spins alone, and a site's is that within a sphere whose radius is about 0.4 of its atom's shortest bond.", "A label such as O1 counts that element's sites, in the structure's order.", "In our tests on oxides, the gap in r²SCAN with a U missed measured ones by 0.5 eV on average, and was about as often too wide as too narrow."], "caution": "Some of these results are doubtful; see the notes after them.", "structure": {"cell": {"a": 8.909, "b": 5.651, "c": 10.154, "beta": 115.4}, "sites": [["Ca", "2e", 0.2467, 0.25, 0.3506], ["Ca", "2e", 0.3945, 0.25, 0.0743], ["Fe", "2e", 0.2951, 0.25, 0.7247], ["Al", "2a", 0, 0, 0], ["Al", "2c", 0, 0, 0.5], ["H", "2e", 0.0562, 0.25, 0.8269], ["Si", "2e", 0.6605, 0.25, 0.4521], ["Si", "2e", 0.6862, 0.25, 0.7742], ["Si", "2e", 0.8158, 0.25, 0.1806], ["O", "2e", 0.0515, 0.25, 0.6285], ["O", "2e", 0.0858, 0.25, 0.9311], ["O", "2e", 0.486, 0.25, 0.3164], ["O", "2e", 0.5309, 0.25, 0.8137], ["O", "2e", 0.6211, 0.25, 0.5964], ["O", "2e", 0.9302, 0.25, 0.09], ["O", "2e", 0.9574, 0.25, 0.3537], ["O", "4f", 0.2019, 0.5143, 0.1636], ["O", "4f", 0.2329, 0.507, 0.5392], ["O", "4f", 0.3051, 0.5191, 0.8573]], "relaxed_in": "r²SCAN+U (U = 2.5 eV on Fe)", "starting_structure": "a calculated one from the Materials Project"}, "values": {"magnetic_order": "antiferromagnetic", "kind_of_order_is_decided_in_this_method": true, "net_moment_μB_per_formula_unit": 0.0, "site_moments_μB": {"Fe": [3.94, -3.94], "O1": [0.11, -0.11], "O4": [0.1, -0.1], "O9": [0.04, -0.04], "O10": [0.09, -0.09]}, "list_of_orders": [{"order": "the ground state's order (spins opposed in all of the Fe–Fe pairs at 5.65 Å, half at 5.92 Å, half at 5.99 Å and half at 7.51 Å)", "energy_meV_per_magnetic_atom": -8.5}, {"order": "spins opposed in none of the Fe–Fe pairs at 5.65 Å, all at 5.92 Å, all at 5.99 Å and all at 7.51 Å", "energy_meV_per_magnetic_atom": -4.6}, {"order": "spins opposed in none of the Fe–Fe pairs at 5.65 Å, all at 5.92 Å, all at 5.99 Å and none at 7.51 Å", "energy_meV_per_magnetic_atom": -4.6}, {"order": "spins opposed in none of the Fe–Fe pairs at 5.65 Å, none at 5.92 Å, all at 5.99 Å and none at 7.51 Å", "energy_meV_per_magnetic_atom": -3.8}, {"order": "parallel spins", "energy_meV_per_magnetic_atom": 0}]}, "ground_state": {"method": "r²SCAN+U", "program": "dft", "energy_above_hull_meV_per_atom": 0}, "notes_on_the_results": {"notes": ["By their coarse meshes of k-points, the list's energies can be several meV off.", "Spins are opposed in all of the Fe–Fe pairs at 5.65 Å and in half at 5.92 Å. The spins form (010) layers 2.8 Å apart, two up and two down.", "This is the lowest state found from ten collinear starts. The list's distances and energies, per Fe, are from rougher runs with fewer k-points, on the structure relaxed from parallel spins. With the full k-points, and relaxed only where that promised a gain, this state lies 8.5 meV per Fe below parallel spins. Relaxing this order promised next to no gain, so its structure is the one to which the parallel start relaxed. The list leaves out further states, from −3.8 up."]}}